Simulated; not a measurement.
{"formula": "YAuTe2", "space_group": "R3m", "property": "band gap", "method": {"name": "HSE06, without phonons or spin–orbit coupling, but for the values that name the coupling", "program": "dft", "known_error": "In our tests on 150 semiconductors to which it gave 1 to 4 eV, HSE06 missed the measured gap by 0.3 eV on average, and was up to about 1 eV too narrow in ionic ones."}, "notes": ["HSE06's band edges were sought on its k-mesh, at points where the ground state's bands lie at or near their edges, and where its own levels pointed to a narrower gap. So a place that symmetry doesn't fix is usually taken from those bands, and is only rough.", "The change that spin–orbit coupling makes to the gap is from HSE06 made self-consistent with it.", "In our tests on 16 gaps under 4 eV, HSE06 with the coupling was 0.2 eV narrower than measured on average, and it can be 1 eV narrower in an ionic crystal.", "Coordinates of k are in the reciprocal axes of the conventional cell."], "caution": "The crystal's structure or ground state is in some doubt; see the notes after the results.", "structure": {"cell": {"a": 4.527, "c": 20.987}, "sites": [["Y", "3a", 0, 0, 0], ["Au", "3a", 0, 0, 0.4032], ["Te", "3a", 0, 0, 0.26], ["Te", "3a", 0, 0, 0.7781]], "relaxed_in": "r²SCAN+rVV10", "starting_structure": "a calculated one from the Alexandria database"}, "values": {"band_gap_eV": 1.01, "gap_type": "indirect", "valence_top_at": "near k = (0.04, 0, 0)", "conduction_bottom_at": "zone-boundary point k = (0, 0.5, 1)", "least_direct_gap_eV": 1.16, "least_direct_gap_at": "Γ", "band_gap_with_spin_orbit_eV": 0.79, "least_direct_gap_with_spin_orbit_eV": 0.98}, "ground_state": {"method": "r²SCAN+rVV10", "program": "dft", "energy_above_hull_meV_per_atom": 76, "band_gap_eV": 0.63, "band_gap_with_spin_orbit_eV": 0.45, "magnetic_order": "none"}, "notes_on_the_results": {"notes": ["The remaining notes are on the crystal's structure and ground state.", "Another structure of this formula, one from Alexandria in space group Cm, lies 33 meV per atom below the crystal."]}, "run_times": {"this_property": ["HSE06 single point with band energies, 2 runs (4 atoms): 8 s (32 k-points, bands at 3 k-points) and 15 s (108 k-points, bands at 2 k-points) on 16 vCPUs (AMD EPYC).", "HSE06+SOC single point with band energies (4 atoms, 32 k-points, bands at 3 k-points): 73 s on 16 vCPUs (AMD EPYC).", "Together these used 26 vCPU-minutes."]}}